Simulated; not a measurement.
{"material": "amorphous SiO₂/largely crystalline HfO₂ with an oxide layer of Pm, at 3.6×10¹⁴ cations/cm²", "family": "thinner and thicker dipole layers between amorphous silica and largely crystalline hafnia", "design": {"dopant": "Pm", "codopant": null, "share": 50, "cations": 4}, "added_cations_1e14_per_cm2": {"Pm": 3.63}, "method": "Learned potentials made this structure. NEP89 quenched the two films, and PET-MAD relaxed them, and then, with every mass set to 25 u, melted the middle of the stack at 5000 K, held it at 3200 K for 4.5 ps, cooled it to 1400 K in 9 ps and then to 100 K, and relaxed it. r²SCAN in our DFT code at 500 eV (PAW, Γ point, dipole correction) then relaxed it for up to 12 steps, towards 0.12 eV/Å. Atoms tagged 0 stayed where the potentials put them, and those tagged 2 moved as one body. The undoped stacks' and crystalline oxides' values were calculated beforehand in our DFT code, with the same PAW files. A threshold shift is the vacuum step of a blank, which is the same stack with a layer of HfO₂, less this stack's. The learned potential is poor for open 4f shells, so it melted La in place of Pm, and only the DFT relaxation tells the two apart. There Pm is trivalent, with its 4f electrons held in the core, so their levels are left out of the gap. The blank's layer has as many cations as this one. What HSE06 adds to the blank is taken from a blank with eight. No cell was tested for whether bonds still join the silica to the hafnia.", "check_against_measurements": "At this dose the method failed its check. With La, Al and Y, mean shifts from the blank were 0.165 V off, where predicting no shift gives 0.166, though the three came out in the measured order. From the stack with no layer, which wasn't the check's zero, they were 0.05 V off. The measured values were interpolated or scaled from other doses, and the other elements and quantities are unchecked at this one. No measured shift was compared for Pm.", "limits": "There is no silicon channel, gate metal or fixed charge, and the layer was put at the interface by hand. The potentials have no explicit long-range electrostatics. PET-MAD's energies favour large dipoles more than r²SCAN's do, so it probably exaggerates differences between layers. The slab's free faces can set its gap. The melt's height is fixed by an assumed volume for each oxide, which the added thickness mostly repeats.", "note": "This is one small glass. Its step scatters from glass to glass by 0.6 to 1.2 V, depending on the layer, so only the mean of many is a prediction. A state's shares are as our DFT code divides it among the atoms, and another division would give other shares.", "caution": "Some of these results are doubtful; see the notes after them.", "zero_of_the_shifts": "The blank only adds HfO₂ to HfO₂, which should shift nothing, yet its vacuum step lies 0.21 ± 0.05 V from that of the stack with no layer, for an unknown cause. So the zero of these shifts is unsure by about that much, and those from the blank were mostly more negative than the measured ones.", "threshold_shift_of_all_cells_V": {"mean": -0.421, "standard_error": 0.082, "cells": 128, "mean_from_the_stack_with_no_layer": -0.207}, "r2SCAN": {"vacuum_step_hafnia_less_silica_eV": -0.012, "slab_gap_eV": 3.792, "highest_filled_state_shares": {"O": 0.96, "Si": 0.0, "Hf": 0.04, "Pm": 0.0}, "lowest_empty_state_shares": {"O": 0.58, "Si": 0.05, "Hf": 0.26, "Pm": 0.11}, "threshold_shift_V": -1.416, "largest_force_left_eV_per_angstrom": 0.974, "dopants": {"Pm": {"effective_coordination_number": 5.25, "oxygen_bond_angstrom": 2.402, "share_of_its_oxygens_on_Si": 0.33, "share_of_its_oxygens_on_Hf": 0.9}}, "Si_O_Si_bridges": 43, "oxygens_on_one_Si": 10, "O_O_bonds": 0}, "structure_from_the_learned_potentials": {"cell_angstrom": [10.5, 10.5, 28.0], "elements": "O O O O O Si Si O O O O O O O Si O O Si O O O Si Si Si Si O O Si O O O Si O Si O O O O O O O Si O O O Si O Si O O Si Si O O Si O Si O O Si Si O O O Si O Si O O Si O Si O O O O Hf Hf O Hf Hf O O O O O O O O Hf O O Hf Hf O Hf O Hf Hf O O O Hf O Hf Hf O Hf O Hf O O O O Hf O Hf Hf O Hf O Hf O Hf O O O O O O O O O O O O O O O Hf Hf Hf O O Pm Pm O Pm O O O Pm O O", "tags": "0001000011000001111000010111010011111001001001101011111011010011100111102112122122111112222121222111112112221121221212221112111222121122212121121111111111", "positions_angstrom": [[8.595, 2.858, 5.178], [7.49, 2.323, 7.488], [4.572, 2.184, 7.772], [3.952, 6.37, 12.652], [8.938, 7.068, 8.429], [7.246, 3.088, 6.079], [4.482, 1.883, 6.183], [7.182, 4.684, 6.362], [5.832, 2.099, 12.99], [4.718, 0.246, 9.412], [0.291, 10.341, 7.842], [3.583, 8.041, 5.726], [9.866, 8.601, 6.136], [5.073, 6.066, 6.29], [10.054, 2.414, 5.78], [9.902, 4.572, 11.651], [1.905, 5.009, 11.996], [4.581, 1.859, 9.331], [3.173, 2.267, 10.065], [5.875, 2.416, 5.499], [7.478, 7.368, 6.328], [3.532, 6.531, 6.33], [8.811, 2.454, 8.41], [4.501, 9.609, 11.89], [6.568, 6.095, 6.865], [8.682, 3.67, 9.45], [2.124, 10.388, 9.966], [6.696, 4.338, 16.141], [2.935, 6.519, 7.851], [3.464, 5.261, 9.974], [10.207, 0.818, 5.442], [3.209, 9.513, 6.314], [4.539, 4.027, 11.972], [10.125, 8.611, 11.59], [0.549, 9.446, 12.655], [2.981, 2.128, 16.352], [8.996, 1.138, 9.322], [2.65, 5.409, 5.516], [6.499, 6.269, 8.486], [5.773, 2.524, 10.2], [4.184, 0.282, 5.938], [2.167, 3.931, 6.057], [0.932, 5.496, 9.575], [8.343, 9.506, 7.955], [10.048, 2.59, 7.39], [7.664, 6.848, 9.414], [7.534, 4.069, 14.756], [9.527, 10.202, 8.852], [8.022, 5.864, 10.621], [0.786, 3.398, 5.354], [3.493, 5.222, 11.626], [2.39, 1.143, 10.959], [9.941, 9.336, 10.164], [3.945, 8.702, 10.63], [0.628, 5.561, 11.179], [2.064, 4.099, 7.692], [3.474, 9.692, 9.411], [3.858, 7.374, 15.748], [1.741, 9.798, 5.718], [8.494, 4.359, 10.871], [8.673, 8.107, 7.16], [3.147, 9.31, 7.916], [0.224, 7.111, 11.468], [6.536, 7.17, 12.608], [7.082, 8.422, 11.743], [3.262, 2.797, 5.653], [2.335, 5.307, 8.762], [7.163, 8.184, 10.146], [6.13, 9.745, 11.837], [5.813, 3.084, 11.727], [8.634, 8.533, 12.299], [0.245, 10.005, 6.252], [3.827, 2.79, 22.755], [0.705, 4.175, 16.736], [2.539, 9.772, 15.115], [1.385, 2.79, 22.816], [9.841, 9.745, 17.272], [2.534, 4.539, 22.39], [9.035, 8.039, 20.802], [0.849, 8.692, 14.734], [10.446, 6.288, 21.292], [9.075, 9.794, 22.752], [10.473, 6.015, 19.112], [5.992, 5.811, 15.882], [0.955, 8.57, 16.767], [5.832, 6.34, 18.922], [8.35, 8.325, 17.147], [9.075, 2.793, 22.754], [6.633, 2.791, 22.809], [2.534, 1.039, 22.389], [6.314, 1.041, 20.991], [7.361, 3.717, 11.859], [7.78, 4.54, 22.383], [1.147, 4.471, 18.612], [1.385, 9.787, 22.814], [10.448, 2.791, 21.286], [9.037, 1.047, 20.798], [1.412, 1.061, 18.898], [4.072, 2.941, 17.843], [0.027, 9.99, 19.146], [9.963, 10.02, 15.06], [2.899, 0.018, 18.335], [2.534, 8.038, 22.392], [8.732, 1.223, 12.537], [0.049, 0.961, 13.212], [5.196, 6.291, 21.282], [6.31, 4.541, 20.992], [7.781, 8.04, 22.384], [7.722, 4.406, 17.42], [0.95, 2.463, 15.799], [3.787, 1.041, 20.804], [5.539, 3.23, 16.384], [6.634, 6.292, 22.807], [3.827, 9.793, 22.761], [4.474, 6.319, 17.485], [3.786, 8.045, 20.805], [4.966, 7.316, 14.103], [7.784, 1.041, 22.381], [1.062, 1.04, 21.0], [10.45, 9.788, 21.285], [3.272, 4.786, 17.778], [3.069, 9.077, 17.003], [5.559, 2.648, 19.12], [5.196, 2.791, 21.283], [3.308, 7.606, 18.259], [2.408, 2.802, 19.028], [10.389, 2.866, 19.169], [1.06, 4.542, 21.004], [1.387, 6.288, 22.822], [3.83, 6.291, 22.758], [4.275, 9.025, 13.371], [6.635, 9.792, 22.81], [8.096, 0.431, 17.461], [4.988, 9.876, 16.664], [9.032, 4.547, 20.799], [3.783, 4.545, 20.802], [9.075, 6.29, 22.763], [10.369, 7.024, 14.415], [1.062, 8.035, 21.003], [7.726, 2.134, 13.937], [5.196, 9.792, 21.286], [6.869, 9.721, 16.229], [6.692, 8.225, 14.915], [6.312, 8.042, 20.993], [8.292, 6.571, 14.278], [8.141, 6.506, 18.712], [6.821, 0.751, 14.987], [4.032, 1.002, 14.59], [1.025, 1.614, 11.575], [9.725, 2.256, 14.684], [1.742, 1.755, 14.099], [7.9, 2.297, 18.766], [0.425, 1.077, 17.116], [3.598, 0.519, 11.99]]}, "structure_after_r2SCAN": {"cell_angstrom": [10.5, 10.5, 28.0], "elements": "O O O O O Si Si O O O O O O O Si O O Si O O O Si Si Si Si O O Si O O O Si O Si O O O O O O O Si O O O Si O Si O O Si Si O O Si O Si O O Si Si O O O Si O Si O O Si O Si O O O O Hf Hf O Hf Hf O O O O O O O O Hf O O Hf Hf O Hf O Hf Hf O O O Hf O Hf Hf O Hf O Hf O O O O Hf O Hf Hf O Hf O Hf O Hf O O O O O O O O O O O O O O O Hf Hf Hf O O Pm Pm O Pm O O O Pm O O", "tags": "0001000011000001111000010111010011111001001001101011111011010011100111102112122122111112222121222111112112221121221212221112111222121122212121121111111111", "positions_angstrom": [[8.595, 2.858, 5.178], [7.49, 2.323, 7.488], [4.572, 2.184, 7.772], [3.973, 6.571, 12.443], [8.938, 7.068, 8.429], [7.246, 3.088, 6.079], [4.482, 1.883, 6.183], [7.182, 4.684, 6.362], [5.801, 2.173, 13.08], [4.702, 0.31, 9.422], [0.291, 10.341, 7.842], [3.583, 8.041, 5.726], [9.866, 8.601, 6.136], [5.073, 6.066, 6.29], [10.054, 2.414, 5.78], [9.941, 4.551, 11.608], [1.939, 5.086, 11.982], [4.566, 1.927, 9.347], [3.139, 2.367, 10.016], [5.875, 2.416, 5.499], [7.478, 7.368, 6.328], [3.532, 6.531, 6.33], [8.811, 2.454, 8.41], [4.516, 9.766, 11.801], [6.568, 6.095, 6.865], [8.651, 3.66, 9.456], [2.104, 10.499, 9.925], [6.876, 4.514, 16.422], [2.935, 6.519, 7.851], [3.487, 5.23, 9.932], [10.207, 0.818, 5.442], [3.209, 9.513, 6.314], [4.573, 4.139, 12.012], [10.134, 8.644, 11.604], [0.574, 9.478, 12.643], [3.071, 2.336, 16.289], [8.996, 1.137, 9.316], [2.65, 5.409, 5.516], [6.499, 6.269, 8.486], [5.742, 2.572, 10.254], [4.184, 0.282, 5.938], [2.167, 3.931, 6.057], [0.945, 5.532, 9.572], [8.343, 9.506, 7.955], [10.048, 2.59, 7.39], [7.669, 6.833, 9.43], [7.483, 4.262, 14.924], [9.527, 10.202, 8.852], [8.001, 5.839, 10.62], [0.786, 3.398, 5.354], [3.517, 5.299, 11.578], [2.362, 1.25, 10.929], [9.959, 9.336, 10.151], [3.912, 8.798, 10.614], [0.632, 5.592, 11.181], [2.064, 4.099, 7.692], [3.442, 9.769, 9.395], [3.99, 7.13, 15.66], [1.741, 9.798, 5.718], [8.507, 4.349, 10.894], [8.673, 8.107, 7.16], [3.147, 9.31, 7.916], [0.192, 7.132, 11.462], [6.611, 7.236, 12.742], [7.112, 8.45, 11.781], [3.262, 2.797, 5.653], [2.335, 5.307, 8.762], [7.159, 8.147, 10.188], [6.148, 9.778, 11.797], [5.802, 3.128, 11.791], [8.648, 8.649, 12.308], [0.245, 10.005, 6.252], [3.62, 2.658, 22.805], [0.644, 4.164, 16.814], [2.6, 9.724, 15.049], [1.178, 2.657, 22.865], [9.831, 9.762, 17.269], [2.327, 4.406, 22.44], [8.827, 7.906, 20.851], [0.86, 8.712, 14.739], [10.239, 6.156, 21.341], [8.868, 9.661, 22.801], [10.264, 5.941, 19.165], [6.701, 6.142, 16.525], [1.029, 8.628, 16.779], [5.85, 6.087, 19.072], [8.373, 8.336, 16.955], [8.867, 2.66, 22.804], [6.426, 2.658, 22.858], [2.326, 0.906, 22.439], [6.107, 0.909, 21.04], [7.382, 3.716, 11.913], [7.573, 4.408, 22.432], [1.001, 4.441, 18.696], [1.178, 9.654, 22.864], [10.241, 2.658, 21.335], [8.83, 0.914, 20.847], [1.315, 1.015, 18.994], [3.945, 3.161, 17.914], [-0.069, 9.911, 19.157], [9.998, 10.087, 15.034], [2.795, 0.04, 18.278], [2.326, 7.905, 22.441], [8.73, 1.348, 12.569], [0.022, 0.993, 13.25], [4.989, 6.158, 21.331], [6.103, 4.409, 21.041], [7.574, 7.907, 22.433], [7.85, 4.132, 17.653], [0.973, 2.485, 15.863], [3.579, 0.909, 20.853], [5.31, 4.08, 16.627], [6.427, 6.159, 22.856], [3.62, 9.661, 22.81], [4.64, 6.25, 17.508], [3.578, 7.912, 20.854], [4.868, 7.552, 13.947], [7.576, 0.909, 22.43], [0.855, 0.907, 21.049], [10.242, 9.656, 21.334], [3.078, 5.046, 18.055], [3.155, 9.177, 16.966], [5.409, 2.54, 19.081], [4.989, 2.658, 21.332], [4.204, 8.038, 18.183], [2.283, 2.775, 18.985], [10.26, 2.717, 19.236], [0.853, 4.409, 21.054], [1.18, 6.156, 22.872], [3.622, 6.158, 22.808], [4.212, 9.239, 13.286], [6.428, 9.659, 22.859], [8.035, 0.391, 17.621], [4.863, 10.278, 16.407], [8.824, 4.414, 20.848], [3.576, 4.412, 20.851], [8.868, 6.157, 22.812], [10.294, 7.113, 14.483], [0.855, 7.902, 21.052], [7.793, 2.361, 13.96], [4.988, 9.659, 21.335], [6.787, 9.95, 16.241], [6.499, 8.488, 14.916], [6.105, 7.909, 21.042], [8.17, 6.936, 14.675], [8.038, 6.503, 18.654], [7.005, 1.008, 15.103], [3.912, 1.045, 14.545], [1.019, 1.688, 11.61], [9.762, 2.385, 14.685], [1.734, 1.707, 14.148], [7.79, 2.202, 18.965], [0.433, 1.079, 17.137], [3.624, 0.679, 11.921]]}, "notes_on_the_results": {"known_limit": "Where our DFT code holds a lanthanide's 4f shell in the core, it uses pslibrary's PAW files with an added f projector. That projector was set by agreement with VASP, so a repeat in VASP isn't wholly independent. "}, "run_times": ["melt and quench of 2 cells with the learned potential PET-MAD, 64 runs (154 atoms): 2,827 to 5,290 s each on 4 vCPUs (AMD EPYC).", "r²SCAN relaxation in our DFT code, 128 runs (154 atoms): 116 to 854 s each on 16 vCPUs (AMD EPYC, Intel Xeon).", "HSE06 single point in our DFT code, 4 runs (154 atoms): 492 to 603 s each on 16 vCPUs (AMD EPYC)."]}